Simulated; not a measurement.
{"formula": "CoGaGe", "space_group": "Pnma", "property": "optical response and colour of a metal", "method": {"name": "r²SCAN", "program": "dft", "known_error": "In our tests on 21 metals, its reflectance near 633 nm missed the measured one by 4 percentage points in the median, but by 19 to 28 in copper, TiN and AuAl₂, and in an earlier test by 38 in VN."}, "notes": ["The spectrum is that of independent particles, without local fields or spin–orbit coupling. The free electrons' damping isn't calculated, but taken as 0.1 eV. The transitions between bands are smeared by 0.1 eV, and their lifetimes, which would smooth peaks and dips, are left out.", "A reflectance is a flat surface's at normal incidence, and the colour is that of its mirror reflection in daylight. They and ε are means over polarisations. The film is free-standing and has that mean ε, and the sunlight is AM1.5G. The sphere is far smaller than the wavelength, and a value for a range is a mean over photon energy. The dip is the lowest clear local minimum from 390 to 750 nm, and its place is only rough.", "The lowest plasmon is taken as the first energy at which ε₁ rises through zero with an ε₂ under 2, or under 5 if that zero is sharp. The strongest peak of energy loss can lie far higher. Over 8 eV ε₁ often grazes zero, so the plasmon can be many eV wide, and another zero could have counted. Its energy hasn't been tested against measurement.", "The remaining notes are on the crystal's structure and ground state.", "r²SCAN puts the magnetic metals Cr, Fe and Co too low in energy beside many of their compounds, so one that has been made can seem unstable, most of all where that element is among its competing phases."], "caution": "The crystal's structure or ground state is in some doubt; see the notes after the results.", "structure": {"cell": {"a": 7.774, "b": 3.981, "c": 5.571}, "sites": [["Co", "4c", 0.1142, 0.25, 0.0045], ["Ga", "4c", 0.3778, 0.25, 0.7778], ["Ge", "4c", 0.3615, 0.25, 0.2543]], "relaxed_in": "r²SCAN", "starting_structure": "a calculated one from the Alexandria database"}, "values": {"unscreened_plasma_energy_of_free_electrons_eV": 3.54, "least_unscreened_plasma_energy_over_polarisations_eV": 2.97, "polarisation_of_plasmon_and_onset": "along c", "lowest_plasmon_eV": 16.87, "interband_onset_eV": null, "reflectance_percent": {"450 nm": 43, "550 nm": 44, "633 nm": 47, "650 nm": 47}, "permittivity_at_633_nm": {"ε1": 4.4, "ε2": 17}, "dip_in_reflectance": {"wavelength_nm": 390, "reflectance_percent": 40}, "interband_ε2": {"0.5 eV": 48, "0.75 eV": 34, "1 eV": 26, "1.25 eV": 21, "1.5 eV": 19, "2 eV": 16, "3 eV": 13, "5 eV": 16}, "colour_CIELAB": {"L*": 73, "a*": 1, "b*": 2, "C*": 3}, "sunlight_absorbed_by_an_opaque_piece_percent": 48, "daylight_through_a_10_nm_film_percent": 29, "width_of_hyperbolic_range_eV": 0.0, "absorption_of_a_small_sphere_in_water_um2_per_um3": {"400 to 700 nm": 14, "700 to 1350 nm": 6.4}, "mean_interband_ε2_from_800_to_2500_nm": 28}, "ground_state": {"method": "r²SCAN", "program": "dft", "energy_above_hull_meV_per_atom": 64, "magnetic_order": "none"}, "notes_on_the_results": {"notes": ["The DFT code found the electrons' ground state again for the spectrum, with its own PAW datasets, at the structure that an earlier build had relaxed. The spectrum's ε₁ includes, at each photon energy, the part from the empty bands above those that are summed, and from the atoms' cores where their datasets allow that.", "The free electrons' plasma energy is 3.54 eV (3.0 along a, 3.7 along b and 3.9 along c). The plasmon is given for light polarised along c, where the crystal conducts best. That polarisation's ε₁ first rises through zero at 1.82 eV, but with an ε₂ of 14 that is too damped to count as a plasmon. The lowest zero that is sharp, or has little loss, is the plasmon at 16.87 eV.", "Up to 8 eV, the mean ε₂ of the transitions between bands has a local peak of 17 at 4.2 eV. For light polarised along c, the ε₂ of the transitions between bands is already over 1 at 0.3 eV, the lowest energy that is looked at, so no onset is given. A clear window, in which it stays under 1 just above the plasmon, is looked for only where the plasmon lies under 5 eV.", "At 633 nm, depending on the polarisation, it reflects 49% along a, 46% along b and 46% along c, a contrast of 3 points.", "The absorption of a small sphere of it in water has no strong, clear peak between 0.5 and 5 eV, but rises to 34 μm² per μm³ by 5 eV. The sphere's plasmon needs ε₁ near −3.5 and a small ε₂.", "From 0.99 eV to 1.81 eV, ε₁ is negative for one polarisation and positive for another, and that is the widest of several such stretches. But to count as hyperbolic it has to be larger in size than ε₂ in both, and no such range is 0.05 eV wide. Within that stretch it comes nearest at 1.56 eV, where ε is 7.9 + 20i along a, 3.2 + 16i along b and −4.9 + 19i along c.", "The remaining notes are on the crystal's structure and ground state.", "Another structure of this formula, one built by analogy with a form of NaCoGe, in space group P4/nmm, lies 63 meV per atom below the crystal."]}, "run_times": {"this_property": ["r²SCAN single point with independent-particle optics (12 atoms, 360 k-points, 76 empty bands, k·p interpolation between 180 of the k-points): 32 s on 16 vCPUs (Intel Xeon)."]}}